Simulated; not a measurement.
{"formula": "Ba2AlSbO6", "space_group": "Fm-3m", "property": "infrared spectrum", "method": {"name": "r²SCAN, from the harmonic vibrations at Γ and the Born charges", "program": "dft", "known_error": "In our tests of r²SCAN on 200 measured infrared and Raman lines of 41 crystals, half of the frequencies were within 1.6% and nine in ten within 7%, soft ones worst, but no intensity was compared with a measurement."}, "notes": ["By symmetry, the optical modes are A1g + Eg + 2T2g, seen in Raman spectra alone; 4T1u, seen in infrared spectra alone; and T1g + T2u, seen in neither.", "Only a few kinds of bond are examined in naming a mode's motion, so it may also stretch others.", "The lines are at their harmonic, transverse frequencies. Stability away from Γ wasn't calculated. Intensities are areas, averaged over directions and for a mole of the formula as it's written. A relative one has the largest as 100, and is null where symmetry forbids the line. Only the main shares of the kinetic energy are given.", "The values leave out spin–orbit coupling.", "The remaining notes are on the crystal's structure and ground state.", "The gap in r²SCAN is typically 20 to 30% too narrow, by our tests."], "values": {"infrared_active_lines": 4, "strongest_line_cm-1": 306, "its_intensity_km_per_mol": 6571, "total_intensity_km_per_mol": 8610, "highest_polar_longitudinal_frequency_cm-1": 675, "lines": [{"frequency_cm-1": 143, "symmetry": "T2g", "relative_intensity": null, "raman_active": true, "kinetic_energy": "Ba 100%"}, {"frequency_cm-1": 176, "symmetry": "T1u", "relative_intensity": 9, "raman_active": false, "kinetic_energy": "Ba 47%, Sb 33%, O 17%"}, {"frequency_cm-1": 196, "symmetry": "T1g", "relative_intensity": null, "raman_active": false, "kinetic_energy": "O 100%"}, {"frequency_cm-1": 306, "symmetry": "T1u", "relative_intensity": 100, "raman_active": false, "kinetic_energy": "O 59%, Al 28%"}, {"frequency_cm-1": 307, "symmetry": "T2u", "relative_intensity": null, "raman_active": false, "kinetic_energy": "O 100%"}, {"frequency_cm-1": 360, "symmetry": "T1u", "relative_intensity": 0, "raman_active": false, "kinetic_energy": "Al 63%, Sb 24%", "motion": "stretches Al–O"}, {"frequency_cm-1": 407, "symmetry": "Eg", "relative_intensity": null, "raman_active": true, "kinetic_energy": "O 100%", "motion": "stretches Sb–O and Al–O"}, {"frequency_cm-1": 408, "symmetry": "T2g", "relative_intensity": null, "raman_active": true, "kinetic_energy": "O 100%"}, {"frequency_cm-1": 572, "symmetry": "T1u", "relative_intensity": 22, "raman_active": false, "kinetic_energy": "O 93%", "motion": "stretches Sb–O"}, {"frequency_cm-1": 721, "symmetry": "A1g", "relative_intensity": null, "raman_active": true, "kinetic_energy": "O 100%", "motion": "stretches Sb–O and Al–O"}]}, "structure": {"cell": {"a": 7.971}, "sites": [["Ba", "8c", 0.25, 0.25, 0.25], ["Al", "4a", 0, 0, 0], ["Sb", "4b", 0.5, 0.5, 0.5], ["O", "24e", 0.2477, 0, 0]], "relaxed_in": "r²SCAN", "starting_structure": "a calculated one from the Alexandria database"}, "ground_state": {"method": "r²SCAN", "program": "dft", "energy_above_hull_meV_per_atom": 14, "magnetic_order": "none"}, "notes_on_the_results": {"notes": ["The Born charges, as means over directions and each element's atoms, are 2.78 for Ba, 3.80 for Al, 4.56 for Sb and −2.32 for O. A line's dipole needn't follow from the mean Born charges, since their principal values run from −3.07 to −1.95 for O. A flat surface's strongest phonon polariton, at which the permittivity is −1, lies at 644 cm⁻¹, and most of its motion is that of lines of higher frequency than the one at 306 cm⁻¹.", "The remaining notes are on the crystal's structure and ground state.", "Another structure of this formula, one from our own calculations in space group R-3m, lies 9 meV per atom below the crystal."]}, "run_times": {"this_property": ["r²SCAN DFPT Γ-point phonons, permittivity and Born charges with their ground state (10 atoms, 5×5×5 k-mesh, further k-points of its own for the field's response): 11 s on 16 vCPUs (AMD EPYC)."]}}